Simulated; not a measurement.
{"formula": "Zr3Fe7ZnAl", "space_group": "R3m", "property": "orbital make-up of the electronic states", "method": {"name": "r²SCAN, with Löwdin's projections of the states", "program": "our DFT code", "known_error": "In our tests on 61 crystals, our DFT code and VASP agreed within 0.05 eV on a centre and 1 point on a share nine times in ten, but another choice of orbitals often changes a share by 10 to 60% of itself, and typically moves a centre by 0.1 eV, or by 0.3 for an early metal's d and 0.7 for a metal's p."}, "notes": ["Our DFT code projects the states on free atoms' orbitals, made orthogonal by Löwdin's method, and our own script averages over energy, so counts and shares are approximate.", "A shell's centre is the mean energy of the middle 80% of its filled states, over all its element's atoms, and its marks are the means around their 10% and 90% points. Its count includes its share of the bonds, so a formally empty shell has one too.", "In our tests against measurement (in arXiv:1505.05245 and arXiv:2007.11150), r²SCAN put the d states of Zn and Cd 1.6 to 3.2 eV too high.", "Energies are from the Fermi level, and states are counted down to −12 eV, or −17 for Zr 4d, Zn 3d and Al 3p. A shell may have gaps between its marks, so its centre is a mean and needn't be a level. Weight in a distant band can pull a mark far out, and the centre too.", "Densities of states are of both spins, and are converged to about 5%, except beside narrow peaks and in dips. Those at the Fermi level are averaged over about 0.1 eV, so beside a steep edge they take in its tail.", "The rest of the states lies in shells that aren't named, such as most elements' outer s, or in no orbital, as between the atoms. Most metals' empty p shells aren't projected on, so their neighbours' counts and shares take in part of that weight.", "The remaining notes are on the crystal's structure and ground state.", "r²SCAN puts the magnetic metals Cr, Fe and Co too low in energy beside many of their compounds, so one that has been made can seem unstable, most of all where that element is among its competing phases.", "r²SCAN can give a metal moments that are too large, or that the real one lacks, and can choose the wrong order."], "values": {"filled_shells": {"Zr 4d": {"electrons_per_atom": 3.3, "centre_eV": -2.14, "lower_mark_eV": -4.8, "upper_mark_eV": -0.5}, "Fe 3d": {"electrons_per_atom": 6.8, "centre_eV": -2.35, "lower_mark_eV": -4.1, "upper_mark_eV": -0.7}, "Zn 3d": {"electrons_per_atom": 9.9, "centre_eV": -7.38, "lower_mark_eV": -7.5, "upper_mark_eV": -7.2}, "Al 3p": {"electrons_per_atom": 2.5, "centre_eV": -3.3, "lower_mark_eV": -5.6, "upper_mark_eV": -0.9}}, "states_at_the_fermi_level_per_eV_per_atom": 0.46, "mean_states_per_eV_per_atom_in_ranges_from_the_fermi_level": {"−1.5 to 0 eV": 1.13, "−0.3 to 0 eV": 0.67, "0 to 0.3 eV": 0.62, "0 to 1.5 eV": 0.75}, "shares_at_the_fermi_level_percent": {"Fe 3d": 48, "Zr 4d": 27, "Al 3p": 6, "Zn 3d": 1, "the rest": 19}, "states_at_the_fermi_level_per_eV_per_atom_of_its_element": {"Zr 4d": 0.5, "Fe 3d": 0.37, "Zn 3d": 0.027, "Al 3p": 0.32}}, "structure": {"cell": {"a": 4.948, "c": 24.411}, "sites": [["Zr", "3a", 0, 0, 0], ["Zr", "3a", 0, 0, 0.1263], ["Zr", "3a", 0, 0, 0.5066], ["Fe", "3a", 0, 0, 0.3143], ["Fe", "9b", 0.1659, 0.8341, 0.3961], ["Fe", "9b", 0.1674, 0.8326, 0.9004], ["Zn", "3a", 0, 0, 0.815], ["Al", "3a", 0, 0, 0.6285]], "relaxed_in": "r²SCAN", "starting_structure": "a calculated one, made by putting other elements into a structure from the Materials Project or the Crystallography Open Database and relaxing it with the learned potential PET-OMat"}, "ground_state": {"method": "r²SCAN", "program": "our DFT code", "energy_above_hull_meV_per_atom": 60, "magnetic_order": "antiferromagnetic"}, "notes_on_the_results": {"notes": ["Within 1.5 eV of the Fermi level the density of states, per eV and atom and averaged over about 0.1 eV, is highest (1.59) at −1.25 eV. Within 1.5 eV of the Fermi level it is lowest (0.46) at the Fermi level."]}, "run_times": {"this_property": ["Our DFT code, r²SCAN single point with density of states (24 atoms, 8×8×8 k-mesh, 15×15×15 k-mesh for the density of states, spin-polarised): 13 min on 16 vCPUs (AMD EPYC)."]}}